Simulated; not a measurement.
{"formula": "Pd4AuZn3", "space_group": "P4/mmm", "property": "optical response and colour of a metal", "method": {"name": "r²SCAN", "program": "dft", "known_error": "In our tests on 21 metals, its reflectance near 633 nm missed the measured one by 4 percentage points in the median, but by 19 to 28 in copper, TiN and AuAl₂, and in an earlier test by 38 in VN."}, "notes": ["The spectrum is that of independent particles, without local fields or spin–orbit coupling. The free electrons' damping isn't calculated, but taken as 0.1 eV. The transitions between bands are smeared by 0.1 eV, and their lifetimes, which would smooth peaks and dips, are left out.", "A reflectance is a flat surface's at normal incidence, and the colour is that of its mirror reflection in daylight. They and ε are means over polarisations. The film is free-standing and has that mean ε, and the sunlight is AM1.5G. The sphere is far smaller than the wavelength, and a value for a range is a mean over photon energy.", "The lowest plasmon is taken as the first energy at which ε₁ rises through zero with an ε₂ under 2, or under 5 if that zero is sharp."], "values": {"unscreened_plasma_energy_of_free_electrons_eV": 6.2, "least_unscreened_plasma_energy_over_polarisations_eV": 5.55, "polarisation_of_plasmon_and_onset": "along c", "lowest_plasmon_eV": null, "interband_onset_eV": null, "reflectance_percent": {"450 nm": 55, "550 nm": 56, "633 nm": 60, "650 nm": 61}, "permittivity_at_633_nm": {"ε1": -5.6, "ε2": 16}, "interband_ε2": {"0.5 eV": 32, "0.75 eV": 29, "1 eV": 21, "1.25 eV": 21, "1.5 eV": 18, "2 eV": 15, "3 eV": 9.7, "5 eV": 5.3}, "plasmonic_quality_−ε1/ε2_at_633_nm": 0.36, "colour_CIELAB": {"L*": 80, "a*": 2, "b*": 2, "C*": 3}, "sunlight_absorbed_by_an_opaque_piece_percent": 35, "daylight_through_a_10_nm_film_percent": 29, "width_of_hyperbolic_range_eV": 0.0, "absorption_of_a_small_sphere_in_water_um2_per_um3": {"400 to 700 nm": 20, "700 to 1350 nm": 5.3}, "mean_interband_ε2_from_800_to_2500_nm": 23}, "structure": {"cell": {"a": 4.088, "c": 6.972}, "sites": [["Pd", "4i", 0, 0.5, 0.268], ["Au", "1a", 0, 0, 0], ["Zn", "1b", 0, 0, 0.5], ["Zn", "1c", 0.5, 0.5, 0], ["Zn", "1d", 0.5, 0.5, 0.5]], "relaxed_in": "r²SCAN", "starting_structure": "a calculated one from the Alexandria database"}, "ground_state": {"method": "r²SCAN", "program": "dft", "energy_above_hull_meV_per_atom": 5, "magnetic_order": "none"}, "notes_on_the_results": {"notes": ["The free electrons' plasma energy is 6.20 eV (5.5 across c and 7.3 along c). The plasmon is given for light polarised along c, where the crystal conducts best. That polarisation's ε₁ first rises through zero at 6.14 eV, but with an ε₂ of 4.1 that is too damped to count as a plasmon. With such a loss a zero counts only if its width is under a fifth of its energy, and this one's width is more than that energy. That polarisation has no plasmon up to 24 eV.", "For light polarised along c, the ε₂ of the transitions between bands is already over 1 at 0.3 eV, the lowest energy that is looked at, so no onset is given.", "At 633 nm, by axis, ε is −3.5 + 18i across c and −9.9 + 11i along c. Depending on the polarisation, it reflects 56% across c and 67% along c, a contrast of 11 points.", "The absorption of a small sphere of it in water has no strong, clear peak between 0.5 and 5 eV, but rises to 69 μm² per μm³ by 5 eV. The sphere's plasmon needs ε₁ near −3.5 and a small ε₂.", "From 4.68 eV to 5.76 eV, ε₁ is negative for one polarisation and positive for another, and that is the widest of several such stretches. But to count as hyperbolic it has to be larger in size than ε₂ in both, and no such range is 0.05 eV wide. Within that stretch it comes nearest at 5.33 eV, where ε is 0.82 + 5.4i across c and −0.74 + 4.9i along c."]}, "run_times": {"this_property": ["r²SCAN single point with independent-particle optics (8 atoms, 512 k-points, 123 bands, k·p interpolation between the k-points): 86 s on 4 vCPUs (AMD EPYC)."]}}